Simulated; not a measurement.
{"formula": "Tl2U2O7", "space_group": "Imma", "property": "electric field gradients and quadrupole couplings", "method": {"name": "r²SCAN", "program": "dft", "known_error": "In our tests on 74 crystals, 83 quadrupole couplings of various elements lay typically 10% from the measured ones, and within 25% four times in five, though small ones can be far off."}, "notes": ["The gradients are for atoms at rest. Vzz is the tensor's principal value of largest size. A coupling is the size of eQVzz/h, for the isotope's tabulated quadrupole moment Q (Stone, IAEA, INDC(NDS)-0833, 2021). A site's number counts its element's sites in the structure's order. The gradients are calculated with harder PAW data than usual, which can change the gradients at elements other than U by about a tenth.", "Spin–orbit coupling is left out, which can move the gradients at and beside Tl and U. In our tests it moved some heavy elements' by next to nothing, and Bi's in Bi₂Se₃ by over half.", "The remaining notes are on the crystal's structure and ground state.", "Where empty 5f levels set the gap, that in r²SCAN can be far narrower than a hybrid functional's, and we haven't tested it against measurement.", "With spin–orbit coupling a gap in r²SCAN is usually too narrow, so it needn't be nearer the real one than the gap without."], "values": {"sites": {"Tl1": {"Vzz_1e21_V_per_m2": 5.73, "asymmetry": 0.31}, "Tl2": {"Vzz_1e21_V_per_m2": 8.44, "asymmetry": 0.32}, "U1": {"Vzz_1e21_V_per_m2": 54.8, "asymmetry": 0.25, "Vzz_axis": "towards a neighbouring O"}, "U2": {"Vzz_1e21_V_per_m2": 2.32, "asymmetry": 0.44, "Vzz_axis": "towards a neighbouring O"}, "O1": {"Vzz_1e21_V_per_m2": 2.02, "asymmetry": 0.14, "isotope": "17O", "quadrupole_coupling_size_MHz": 1.25, "highest_NQR_line_MHz": 0.373}, "O2": {"Vzz_1e21_V_per_m2": 1.66, "asymmetry": 0.03, "isotope": "17O", "quadrupole_coupling_size_MHz": 1.03, "highest_NQR_line_MHz": 0.308}, "O3": {"Vzz_1e21_V_per_m2": -2.53, "asymmetry": 0.72, "isotope": "17O", "quadrupole_coupling_size_MHz": 1.56, "highest_NQR_line_MHz": 0.433}}}, "structure": {"cell": {"a": 8.161, "b": 11.226, "c": 8.456}, "sites": [["Tl", "4a", 0, 0, 0], ["Tl", "4c", 0.25, 0.25, 0.25], ["U", "4b", 0, 0, 0.5], ["U", "4d", 0.25, 0.25, 0.75], ["O", "4e", 0, 0.25, 0.8268], ["O", "8h", 0, 0.0815, 0.3071], ["O", "16j", 0.1967, 0.1211, 0.5843]], "relaxed_in": "r²SCAN", "starting_structure": "a guess, made by putting other elements into another crystal's structure, and relaxing or resizing it with learned potentials"}, "ground_state": {"method": "r²SCAN", "program": "dft", "energy_above_hull_meV_per_atom": 0, "magnetic_order": "none"}, "run_times": {"this_property": ["r²SCAN single point with electric field gradients (22 atoms, 5×5×5 k-mesh, 800 eV cutoff): 57 s on 16 vCPUs (Intel Xeon)."]}}